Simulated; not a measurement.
{"formula": "CsLiPu2Se4", "space_group": "Cmcm", "property": "relaxed structure and formation energy", "method": {"name": "r²SCAN+rVV10", "program": "dft", "known_error": "On compounds of Pa to Cm in our tests, with or without rVV10, it missed over 50 measured formation enthalpies by 0.07 to 0.08 eV per atom and 147 volumes by 2.2% on average."}, "notes": ["A learned potential took the relaxation's first steps, and DFT finished it. No distortion of lower symmetry was looked for, except any that an order of spins or orbitals brings, so the crystal may be unstable against one.", "The values with spin–orbit coupling rest on a further run, with no atom moved and the spins started along c. All the others leave it out. With Pa to Cm we haven't tested the coupling's effect on the formation energy against measurement, and it can differ much between functionals and between programs.", "The hull is built from a list of measured and predicted phases of these elements, in the same method. Most of those were relaxed by a learned potential and then loosely by DFT, which in a few left the potential's cell as it was.", "In our tests the cohesive energies of Th to Cm missed by up to 1 eV per atom.", "The density takes Pu's mass number as 244.", "A label such as Se1 counts that element's sites, in the structure's order.", "The formation energy is relative to bcc Cs, bcc Li, distorted δ-Pu (not its usual form, antiferromagnetic in r²SCAN+rVV10, unlike the real metal) and trigonal Se.", "Our list of phases has no other structure of this formula, so none was compared.", "A partly filled 5f shell has several states in r²SCAN, and a calculation can end in one that is up to 0.1 eV per atom above the lowest, with another gap and another ranking of the magnetic orders.", "The moments on plutonium are the spins alone, without the orbital moment, which opposes the spin and is usually as large or larger. The real moments on plutonium, and their order, may be quite different, or they may vanish. With five 5f electrons plutonium's real moment is about 1 μB at most, and with six it is zero, so a larger spin here doesn't mean a larger real moment.", "Plutonium has no stable isotope, so this crystal is radioactive.", "r²SCAN+rVV10 can choose the wrong magnetic order, or give one to a crystal that really has none."], "caution": "Some of these results are doubtful; see the notes after them.", "values": {"formation_energy_eV_per_atom": -1.789, "energy_above_hull_meV_per_atom": 0, "cohesive_energy_eV_per_atom": 4.37, "band_gap_eV": 0.72, "gap_is_direct": true, "least_direct_gap_eV": 0.72, "density_g_per_cm3": 6.77, "volume_Å3_per_atom": 28.96, "magnetic_order": "antiferromagnetic", "kind_of_order_is_decided_in_this_method": false, "net_moment_μB_per_formula_unit": 0.0, "formation_energy_with_spin_orbit_eV_per_atom": -1.764, "band_gap_with_spin_orbit_eV": 0.63, "dimensions_of_bonding": 3, "is_polar": false, "nearest_neighbours_Å": {"Li–Se": 2.5, "Pu–Se": 2.9, "Cs–Se": 3.51}, "neighbours": {"Cs": "8 Se (2 at 3.51, 4 at 3.62 and 2 at 4.01 Å) and 2 Li at 3.91 Å [1 more Se at 4.54 Å]", "Li": "4 Se at 2.50 Å [LiSe₄ tetrahedron, angles 105 to 118°]", "Pu": "6 Se at 2.90 to 3.01 Å [PuSe₆ octahedron, angles 81 to 97°]", "Se1": "4 Pu at 3.01 Å and 2 Cs at 4.01 Å", "Se2": "2 Li at 2.50 Å (118° apart), 2 Pu at 2.92 Å and 2 Cs at 3.51 Å", "Se3": "1 Li at 2.50 Å, 3 Pu (2 at 2.90 and 1 at 2.91 Å) and 2 Cs at 3.62 Å"}, "shortest_distances_of_other_pairs_Å": {"Li–Pu": 3.59}, "lowest_mixture_of_other_formulas": [{"formula": "CsPuSe2", "space_group": "P6_3/mmc", "share_of_atoms": 0.5, "formation_energy_eV_per_atom": -1.832, "structure_is_from": "Alexandria"}, {"formula": "Pu2Se3", "space_group": "Pnma", "share_of_atoms": 0.312, "formation_energy_eV_per_atom": -1.929, "structure_is_from": "the Materials Project"}, {"formula": "Li2Se", "space_group": "Fm-3m", "share_of_atoms": 0.188, "formation_energy_eV_per_atom": -1.42, "structure_is_from": "the Materials Project"}], "energy_above_that_mixture_meV_per_atom": -4}, "structure": {"cell": {"a": 4.294, "b": 14.637, "c": 14.744}, "sites": [["Cs", "4c", 0, 0.1082, 0.25], ["Li", "4c", 0, 0.8312, 0.25], ["Pu", "8f", 0, 0.3683, 0.0586], ["Se", "4a", 0, 0, 0], ["Se", "4c", 0, 0.4185, 0.25], ["Se", "8f", 0, 0.2569, 0.6051]], "relaxed_in": "r²SCAN+rVV10", "before_relaxation": {"source": "a calculated one from the Alexandria database", "space_group": "Cmcm", "cell": {"a": 4.303, "b": 14.501, "c": 14.813}, "sites": [["Cs", "4c", 0, 0.106, 0.25], ["Li", "4c", 0, 0.8287, 0.25], ["Pu", "8f", 0, 0.3672, 0.0588], ["Se", "4a", 0, 0, 0], ["Se", "4c", 0, 0.4141, 0.25], ["Se", "8f", 0, 0.2579, 0.6031]]}}, "notes_on_the_results": {"notes": ["Through its 4 Se, Li shares edges with 4 Pu, and corners with 2 Li (Li–Se–Li 118°) and 2 Pu. Through its 6 Se, Pu shares edges with 2 Li and 5 Pu, and corners with 1 Li and 3 Pu (Pu–Se–Pu 151 to 180°). That count leaves out Cs.", "The magnetic order is undecided, since the lowest states are too close to rank with confidence.", "The gap depends on the order: in r²SCAN+rVV10 and on the same k-points, another state, with a net moment of 10.0 μB per formula unit, has a gap that is 0.47 eV narrower.", "Its gap is called direct or indirect in the zone of the magnetic cell, which is twice as large as the crystal's primitive cell and folds its bands. r²SCAN puts the filled 5f levels of plutonium too high and the empty ones too low, so the real gap may be much wider than r²SCAN's.", "Spin–orbit coupling changes the gap by at most a third, and on average narrows the direct gaps by under a third of the least one, so the bands are taken not to be inverted by it. Its band edges weren't searched for again with spin–orbit coupling, so its gap with that may be too wide."]}, "run_times": {"relaxation_and_ground_state": ["The learned potential PET-OMat, first guess at the structure, which DFT may not use (16 atoms): 16 s on 4 vCPUs (Intel Xeon).", "r²SCAN+rVV10 single point (16 atoms, 24 k-points, spin-polarised): 6.2 min on 4 vCPUs (Intel Xeon).", "r²SCAN+rVV10 single point, 17 runs (spin-polarised): from 59 s (16 atoms, 48 k-points, light settings) to 3.1 min (32 atoms, 40 k-points) on 16 vCPUs (Intel Xeon), summing to 37 min.", "r²SCAN+rVV10 relaxation (16 atoms, 48 k-points, spin-polarised, 7 steps): 7.0 min on 16 vCPUs (Intel Xeon).", "r²SCAN+rVV10 single point with band energies, 3 runs (32 atoms, spin-polarised): from 2.8 min (12 k-points, bands at 10 k-points) to 8.3 min (40 k-points, bands at 62 k-points) on 16 vCPUs (Intel Xeon), summing to 15 min.", "r²SCAN+rVV10+SOC single point with band energies (32 atoms, 12 k-points, bands at 10 k-points): 47 min on 16 vCPUs (Intel Xeon).", "Together these used 28 vCPU-hours."]}}